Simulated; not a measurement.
{"material": "amorphous Zr₁O₁.₇₁N₀.₁₉ on 4H-SiC", "family": "amorphous insulators on GaN and silicon carbide", "design": {"channel": "4H-SiC", "host": "Zr", "guest": null, "share": 0.4, "nitrogen": 0.1}, "what": "one periodic stack of amorphous Zr₁O₁.₇₁N₀.₁₉ and 4H-SiC(0001), with two interfaces", "formula": "Zr33C120H24N8O66Si120", "method": "Quenched from the melt with the learned potential PET-MAD, and partly relaxed in r²SCAN with the channel's inner planes held. The barriers use this stack's line-up, HSE06 edges for the channel, and dielectric-dependent PBE0 edges for the vibrating glass. The channel is two mirrored halves, whose backs are capped with hydrogen and face each other across a gap.", "check_against_measurements": {"summary": "Barriers for holes were compared with 18 photoemission values from three groups, mostly of simple oxides on GaN. A change of insulator within one group's values was 0.63 eV off, against 1.03 eV for predicting no change, but among the metal oxides alone it was hardly better than predicting no change. Barriers for electrons failed the same check (1.6 eV off, no better than no change), and oxynitrides, the interface's own dipole and the other properties are unchecked.", "properties": {"barrier for holes": {"bar": "missed, with an error in a change of 0.63 eV, where 0.5 was allowed and predicting no change gives 1.03", "least_change_taken_as_resolved": "0.65 eV"}}, "failed": {"barrier for electrons": "an error in a change of 1.63 eV, against a bar of 0.50 and 1.60 for predicting no change"}}, "caveats": ["The hybrid's gaps of these glasses can miss those of real films by about 2 eV either way. Silica's is 9.9 eV against a measured 8.9 (Afanas'ev and Stesmans, 2000), and MgO's barriers on GaN are 2.3 eV for holes and 0.1 for electrons, against a measured 1.2 and 2.8 (Supardan and colleagues, 2019)."], "caution": "Some of these results are doubtful; see the notes after them.", "quench_ps": 13.8, "barriers_ev": {"electrons": -0.096, "holes": 1.695}, "r2scan_gap_at_one_k_point_ev": 2.459, "largest_force_left_ev_angstrom": 0.085, "structure_from_learned_potential": {"lattice_angstrom": [[9.228, 5.328, 0.0], [-9.228, 5.328, 0.0], [0.0, 0.0, 43.889]], "sites_fractional": [["Si", 0.9986, 0.5012, 0.6252], ["Si", 0.1641, 0.8333, 0.6229], ["Si", 0.0025, 0.0073, 0.6249], ["Si", 0.1676, 0.3373, 0.625], ["Si", 0.3327, 0.6704, 0.6232], ["Si", 0.3299, 0.166, 0.6256], ["Si", 0.4991, 0.5041, 0.6268], ["Si", 0.6681, 0.8394, 0.6221], ["Si", 0.4938, 0.0027, 0.6252], ["Si", 0.6698, 0.3354, 0.6262], ["Si", 0.8344, 0.6703, 0.6223], ["Si", 0.8292, 0.1667, 0.6251], ["C", 0.1638, 0.6666, 0.6098], ["C", 0.3293, 0.0009, 0.6096], ["C", 0.168, 0.1717, 0.6102], ["C", 0.3337, 0.5025, 0.6103], ["C", 0.4998, 0.8377, 0.6099], ["C", 0.5003, 0.3355, 0.6128], ["C", 0.6658, 0.669, 0.6102], ["C", 0.8353, 0.0045, 0.6098], ["C", 0.6639, 0.1675, 0.6105], ["C", 0.8336, 0.5021, 0.6101], ["C", 0.0001, 0.8383, 0.6098], ["C", 0.9984, 0.3345, 0.6113], ["Si", 0.1658, 0.6662, 0.5668], ["Si", 0.3328, 0.0004, 0.567], ["Si", 0.1671, 0.1677, 0.5673], ["Si", 0.3335, 0.4999, 0.5673], ["Si", 0.5, 0.8344, 0.5669], ["Si", 0.4999, 0.3336, 0.5683], ["Si", 0.6659, 0.6665, 0.567], ["Si", 0.834, 0.0012, 0.5669], ["Si", 0.666, 0.1668, 0.5675], ["Si", 0.8333, 0.4998, 0.5671], ["Si", 0.0003, 0.8347, 0.5668], ["Si", 0.9996, 0.3335, 0.5676], ["C", 0.1667, 0.5, 0.5528], ["C", 0.3333, 0.8333, 0.5528], ["C", 0.1667, 1.0, 0.5528], ["C", 0.3333, 0.3333, 0.5528], ["C", 0.5, 0.6667, 0.5528], ["C", 0.5, 0.1667, 0.5528], ["C", 0.6667, 0.5, 0.5528], ["C", 0.8333, 0.8333, 0.5528], ["C", 0.6667, 1.0, 0.5528], ["C", 0.8333, 0.3333, 0.5528], ["C", 0.0, 0.6667, 0.5528], ["C", 0.0, 0.1667, 0.5528], ["Si", 0.1667, 0.5, 0.5097], ["Si", 0.3333, 0.8333, 0.5097], ["Si", 0.1667, 1.0, 0.5097], ["Si", 0.3333, 0.3333, 0.5097], ["Si", 0.5, 0.6667, 0.5097], ["Si", 0.5, 0.1667, 0.5097], ["Si", 0.6667, 0.5, 0.5097], ["Si", 0.8333, 0.8333, 0.5097], ["Si", 0.6667, 1.0, 0.5097], ["Si", 0.8333, 0.3333, 0.5097], ["Si", 0.0, 0.6667, 0.5097], ["Si", 0.0, 0.1667, 0.5097], ["C", 0.1667, 0.6667, 0.4953], ["C", 0.3333, 0.0, 0.4953], ["C", 0.1667, 0.1667, 0.4953], ["C", 0.3333, 0.5, 0.4953], ["C", 0.5, 0.8333, 0.4953], ["C", 0.5, 0.3333, 0.4953], ["C", 0.6667, 0.6667, 0.4953], ["C", 0.8333, 0.0, 0.4953], ["C", 0.6667, 0.1667, 0.4953], ["C", 0.8333, 0.5, 0.4953], ["C", 0.0, 0.8333, 0.4953], ["C", 0.0, 0.3333, 0.4953], ["Si", 0.1667, 0.6667, 0.4523], ["Si", 0.3333, 0.0, 0.4523], ["Si", 0.1667, 0.1667, 0.4523], ["Si", 0.3333, 0.5, 0.4523], ["Si", 0.5, 0.8333, 0.4523], ["Si", 0.5, 0.3333, 0.4523], ["Si", 0.6667, 0.6667, 0.4523], ["Si", 0.8333, 0.0, 0.4523], ["Si", 0.6667, 0.1667, 0.4523], ["Si", 0.8333, 0.5, 0.4523], ["Si", 0.0, 0.8333, 0.4523], ["Si", 0.0, 0.3333, 0.4523], ["C", 1.0, 0.5, 0.4381], ["C", 0.1667, 0.8333, 0.4381], ["C", 0.0, 0.0, 0.4381], ["C", 0.1667, 0.3333, 0.4381], ["C", 0.3333, 0.6667, 0.4381], ["C", 0.3333, 0.1667, 0.4381], ["C", 0.5, 0.5, 0.4381], ["C", 0.6667, 0.8333, 0.4381], ["C", 0.5, 1.0, 0.4381], ["C", 0.6667, 0.3333, 0.4381], ["C", 0.8333, 0.6667, 0.4381], ["C", 0.8333, 0.1667, 0.4381], ["Si", 1.0, 0.5, 0.3949], ["Si", 0.1667, 0.8333, 0.3949], ["Si", 0.0, 0.0, 0.3949], ["Si", 0.1667, 0.3333, 0.3949], ["Si", 0.3333, 0.6667, 0.3949], ["Si", 0.3333, 0.1667, 0.3949], ["Si", 0.5, 0.5, 0.3949], ["Si", 0.6667, 0.8333, 0.3949], ["Si", 0.5, 1.0, 0.3949], ["Si", 0.6667, 0.3333, 0.3949], ["Si", 0.8333, 0.6667, 0.3949], ["Si", 0.8333, 0.1667, 0.3949], ["C", 0.1667, 0.6667, 0.3806], ["C", 0.3333, 0.0, 0.3806], ["C", 0.1667, 0.1667, 0.3806], ["C", 0.3333, 0.5, 0.3806], ["C", 0.5, 0.8333, 0.3806], ["C", 0.5, 0.3333, 0.3806], ["C", 0.6667, 0.6667, 0.3806], ["C", 0.8333, 0.0, 0.3806], ["C", 0.6667, 0.1667, 0.3806], ["C", 0.8333, 0.5, 0.3806], ["C", 0.0, 0.8333, 0.3806], ["C", 0.0, 0.3333, 0.3806], ["H", 0.1667, 0.6667, 0.3562], ["H", 0.3333, 0.0, 0.3562], ["H", 0.1667, 0.1667, 0.3562], ["H", 0.3333, 0.5, 0.3562], ["H", 0.5, 0.8333, 0.3562], ["H", 0.5, 0.3333, 0.3562], ["H", 0.6667, 0.6667, 0.3562], ["H", 0.8333, 0.0, 0.3562], ["H", 0.6667, 0.1667, 0.3562], ["H", 0.8333, 0.5, 0.3562], ["H", 0.0, 0.8333, 0.3562], ["H", 0.0, 0.3333, 0.3562], ["Si", 0.9984, 0.4991, 0.9985], ["Si", 0.1656, 0.836, 0.001], ["Si", 0.9986, 0.0005, 0.9995], ["Si", 0.1682, 0.3356, 0.9999], ["Si", 0.331, 0.666, 0.0009], ["Si", 0.3307, 0.1671, 0.9979], ["Si", 0.5015, 0.5004, 0.9998], ["Si", 0.667, 0.8293, 0.0015], ["Si", 0.4999, 0.9968, 0.9995], ["Si", 0.6698, 0.3297, 0.998], ["Si", 0.8348, 0.669, 0.9985], ["Si", 0.8269, 0.158, 0.9999], ["C", 0.1638, 0.6656, 0.014], ["C", 0.3343, 0.0021, 0.0132], ["C", 0.1656, 0.1675, 0.0138], ["C", 0.3336, 0.5003, 0.0145], ["C", 0.4987, 0.8305, 0.0146], ["C", 0.501, 0.3317, 0.0121], ["C", 0.6677, 0.6639, 0.0145], ["C", 0.8329, 0.9977, 0.0148], ["C", 0.6649, 0.1636, 0.0144], ["C", 0.8338, 0.5006, 0.0128], ["C", 0.999, 0.835, 0.0142], ["C", 0.9971, 0.3312, 0.0126], ["Si", 0.1656, 0.6661, 0.0573], ["Si", 0.3339, 0.001, 0.0569], ["Si", 0.1665, 0.1667, 0.057], ["Si", 0.3335, 0.5, 0.0575], ["Si", 0.4997, 0.8329, 0.0575], ["Si", 0.5003, 0.3327, 0.0564], ["Si", 0.667, 0.6659, 0.0574], ["Si", 0.8335, 0.9999, 0.0576], ["Si", 0.6662, 0.1661, 0.0572], ["Si", 0.8335, 0.5002, 0.0566], ["Si", 0.9995, 0.8337, 0.0573], ["Si", 0.9992, 0.333, 0.0568], ["C", 0.1667, 0.5, 0.0716], ["C", 0.3333, 0.8333, 0.0716], ["C", 0.1667, 1.0, 0.0716], ["C", 0.3333, 0.3333, 0.0716], ["C", 0.5, 0.6667, 0.0716], ["C", 0.5, 0.1667, 0.0716], ["C", 0.6667, 0.5, 0.0716], ["C", 0.8333, 0.8333, 0.0716], ["C", 0.6667, 1.0, 0.0716], ["C", 0.8333, 0.3333, 0.0716], ["C", 0.0, 0.6667, 0.0716], ["C", 0.0, 0.1667, 0.0716], ["Si", 0.1667, 0.5, 0.1147], ["Si", 0.3333, 0.8333, 0.1147], ["Si", 0.1667, 1.0, 0.1147], ["Si", 0.3333, 0.3333, 0.1147], ["Si", 0.5, 0.6667, 0.1147], ["Si", 0.5, 0.1667, 0.1147], ["Si", 0.6667, 0.5, 0.1147], ["Si", 0.8333, 0.8333, 0.1147], ["Si", 0.6667, 1.0, 0.1147], ["Si", 0.8333, 0.3333, 0.1147], ["Si", 0.0, 0.6667, 0.1147], ["Si", 0.0, 0.1667, 0.1147], ["C", 0.1667, 0.6667, 0.1291], ["C", 0.3333, 0.0, 0.1291], ["C", 0.1667, 0.1667, 0.1291], ["C", 0.3333, 0.5, 0.1291], ["C", 0.5, 0.8333, 0.1291], ["C", 0.5, 0.3333, 0.1291], ["C", 0.6667, 0.6667, 0.1291], ["C", 0.8333, 0.0, 0.1291], ["C", 0.6667, 0.1667, 0.1291], ["C", 0.8333, 0.5, 0.1291], ["C", 0.0, 0.8333, 0.1291], ["C", 0.0, 0.3333, 0.1291], ["Si", 0.1667, 0.6667, 0.1721], ["Si", 0.3333, 0.0, 0.1721], ["Si", 0.1667, 0.1667, 0.1721], ["Si", 0.3333, 0.5, 0.1721], ["Si", 0.5, 0.8333, 0.1721], ["Si", 0.5, 0.3333, 0.1721], ["Si", 0.6667, 0.6667, 0.1721], ["Si", 0.8333, 0.0, 0.1721], ["Si", 0.6667, 0.1667, 0.1721], ["Si", 0.8333, 0.5, 0.1721], ["Si", 0.0, 0.8333, 0.1721], ["Si", 0.0, 0.3333, 0.1721], ["C", 1.0, 0.5, 0.1863], ["C", 0.1667, 0.8333, 0.1863], ["C", 0.0, 0.0, 0.1863], ["C", 0.1667, 0.3333, 0.1863], ["C", 0.3333, 0.6667, 0.1863], ["C", 0.3333, 0.1667, 0.1863], ["C", 0.5, 0.5, 0.1863], ["C", 0.6667, 0.8333, 0.1863], ["C", 0.5, 1.0, 0.1863], ["C", 0.6667, 0.3333, 0.1863], ["C", 0.8333, 0.6667, 0.1863], ["C", 0.8333, 0.1667, 0.1863], ["Si", 1.0, 0.5, 0.2295], ["Si", 0.1667, 0.8333, 0.2295], ["Si", 0.0, 0.0, 0.2295], ["Si", 0.1667, 0.3333, 0.2295], ["Si", 0.3333, 0.6667, 0.2295], ["Si", 0.3333, 0.1667, 0.2295], ["Si", 0.5, 0.5, 0.2295], ["Si", 0.6667, 0.8333, 0.2295], ["Si", 0.5, 1.0, 0.2295], ["Si", 0.6667, 0.3333, 0.2295], ["Si", 0.8333, 0.6667, 0.2295], ["Si", 0.8333, 0.1667, 0.2295], ["C", 0.1667, 0.6667, 0.2438], ["C", 0.3333, 0.0, 0.2438], ["C", 0.1667, 0.1667, 0.2438], ["C", 0.3333, 0.5, 0.2438], ["C", 0.5, 0.8333, 0.2438], ["C", 0.5, 0.3333, 0.2438], ["C", 0.6667, 0.6667, 0.2438], ["C", 0.8333, 0.0, 0.2438], ["C", 0.6667, 0.1667, 0.2438], ["C", 0.8333, 0.5, 0.2438], ["C", 0.0, 0.8333, 0.2438], ["C", 0.0, 0.3333, 0.2438], ["H", 0.1667, 0.6667, 0.2682], ["H", 0.3333, 0.0, 0.2682], ["H", 0.1667, 0.1667, 0.2682], ["H", 0.3333, 0.5, 0.2682], ["H", 0.5, 0.8333, 0.2682], ["H", 0.5, 0.3333, 0.2682], ["H", 0.6667, 0.6667, 0.2682], ["H", 0.8333, 0.0, 0.2682], ["H", 0.6667, 0.1667, 0.2682], ["H", 0.8333, 0.5, 0.2682], ["H", 0.0, 0.8333, 0.2682], ["H", 0.0, 0.3333, 0.2682], ["N", 0.5405, 0.7504, 0.7946], ["Zr", 0.8088, 0.2983, 0.6955], ["N", 0.9723, 0.2448, 0.9043], ["Zr", 0.8925, 0.8178, 0.925], ["O", 0.2758, 0.3602, 0.7187], ["O", 0.0504, 0.2096, 0.8461], ["O", 0.7978, 0.9348, 0.9092], ["Zr", 0.3087, 0.2649, 0.756], ["N", 0.4711, 0.9971, 0.6639], ["O", 0.3182, 0.5557, 0.8499], ["N", 0.7138, 0.1037, 0.7207], ["O", 0.9191, 0.4946, 0.724], ["O", 0.3274, 0.6712, 0.66], ["O", 0.2109, 0.568, 0.9053], ["Zr", 0.3308, 0.54, 0.692], ["N", 0.2942, 0.8346, 0.8443], ["O", 0.429, 0.1762, 0.7723], ["O", 0.0956, 0.9961, 0.9053], ["Zr", 0.242, 0.9649, 0.8787], ["O", 0.3446, 0.8502, 0.7829], ["O", 0.1808, 0.3461, 0.962], ["O", 0.5712, 0.8909, 0.8563], ["O", 0.2786, 0.3553, 0.9052], ["Zr", 0.407, 0.7368, 0.7548], ["O", 0.1047, 0.1711, 0.7707], ["O", 0.3338, 0.3136, 0.8068], ["Zr", 0.6246, 0.2151, 0.873], ["O", 0.844, 0.6871, 0.9613], ["O", 0.9929, 0.504, 0.6632], ["Zr", 0.3757, 0.7432, 0.8752], ["O", 0.8409, 0.679, 0.6601], ["O", 0.522, 0.4542, 0.7609], ["O", 0.158, 0.9906, 0.8388], ["O", 0.321, 0.8546, 0.9067], ["O", 0.025, 0.7155, 0.9043], ["O", 0.8105, 0.6687, 0.717], ["O", 0.4176, 0.148, 0.8847], ["Zr", 0.5035, 0.9431, 0.8173], ["Zr", 0.7165, 0.4948, 0.7494], ["O", 0.3099, 0.1444, 0.6628], ["O", 0.5069, 0.9808, 0.9626], ["Zr", 0.7348, 0.7634, 0.8093], ["O", 0.0073, 0.4748, 0.8538], ["Zr", 0.8412, 0.0732, 0.8731], ["O", 0.7721, 0.1849, 0.8448], ["O", 0.4216, 0.9378, 0.7232], ["O", 0.7063, 0.3985, 0.8444], ["Zr", 0.1307, 0.7843, 0.8121], ["Zr", 0.5355, 0.3251, 0.8104], ["O", 0.4968, 0.7265, 0.9123], ["Zr", 0.8659, 0.1161, 0.7552], ["Zr", 0.2924, 0.983, 0.6911], ["O", 0.0123, 0.0257, 0.6619], ["Zr", 0.619, 0.9269, 0.9339], ["O", 0.7746, 0.3879, 0.8996], ["O", 0.6951, 0.3223, 0.9617], ["O", 0.5107, 0.1367, 0.8288], ["O", 0.6389, 0.3046, 0.7239], ["Zr", 0.0995, 0.1724, 0.6966], ["O", 0.999, 0.0067, 0.9615], ["N", 0.9425, 0.2948, 0.7824], ["Zr", 0.9676, 0.8659, 0.7481], ["O", 0.1026, 0.918, 0.7831], ["O", 0.6759, 0.8289, 0.9644], ["O", 0.1743, 0.3448, 0.663], ["O", 0.6505, 0.0533, 0.7802], ["O", 0.9373, 0.6948, 0.8343], ["N", 0.5295, 0.7301, 0.7144], ["O", 0.1008, 0.823, 0.7183], ["O", 0.6968, 0.3402, 0.6629], ["O", 0.002, 0.4972, 0.9593], ["Zr", 0.8611, 0.5808, 0.8734], ["O", 0.721, 0.377, 0.7854], ["O", 0.2298, 0.103, 0.7206], ["O", 0.6787, 0.8533, 0.6602], ["O", 0.1614, 0.8334, 0.9638], ["O", 0.8182, 0.1606, 0.6626], ["Zr", 0.1212, 0.3849, 0.876], ["O", 0.2774, 0.5284, 0.7739], ["Zr", 0.841, 0.3044, 0.9339], ["Zr", 0.8803, 0.3797, 0.817], ["O", 0.1514, 0.8215, 0.6611], ["O", 0.7681, 0.6752, 0.8929], ["O", 0.8149, 0.6909, 0.7745], ["O", 0.0405, 0.5818, 0.7888], ["O", 0.3085, 0.1681, 0.9605], ["Zr", 0.5551, 0.1153, 0.7495], ["O", 0.8583, 0.9344, 0.8387], ["O", 0.2339, 0.6141, 0.7236], ["O", 0.8118, 0.139, 0.9623], ["O", 0.315, 0.6585, 0.9628], ["N", 0.5035, 0.5277, 0.6661], ["Zr", 0.1605, 0.6959, 0.9344], ["O", 0.5922, 0.5481, 0.8219], ["O", 0.4952, 0.5093, 0.9625], ["O", 0.8659, 0.9497, 0.7812], ["Zr", 0.0696, 0.4671, 0.7546], ["Zr", 0.5862, 0.9402, 0.6914], ["Zr", 0.3664, 0.5311, 0.934], ["O", 0.681, 0.1058, 0.9042], ["Zr", 0.3987, 0.535, 0.8111], ["O", 0.9957, 0.2841, 0.7197], ["Zr", 0.1608, 0.1736, 0.9339], ["Zr", 0.6689, 0.691, 0.687], ["O", 0.9286, 0.0003, 0.7219], ["Zr", 0.0542, 0.0704, 0.8145], ["Zr", 0.9799, 0.6586, 0.6907]]}, "structure_after_r2scan": {"lattice_angstrom": [[9.228, 5.328, 0.0], [-9.228, 5.328, 0.0], [0.0, 0.0, 43.889]], "sites_fractional": [["Si", 0.9985, 0.5001, 0.625], ["Si", 0.1639, 0.8322, 0.6229], ["Si", 0.0018, 0.0061, 0.6249], ["Si", 0.1674, 0.3361, 0.6249], ["Si", 0.3323, 0.6693, 0.6236], ["Si", 0.3291, 0.1648, 0.6258], ["Si", 0.499, 0.5028, 0.6269], ["Si", 0.6683, 0.838, 0.6223], ["Si", 0.4944, 0.0021, 0.6253], ["Si", 0.6701, 0.3346, 0.6264], ["Si", 0.8347, 0.6694, 0.6224], ["Si", 0.8287, 0.1653, 0.625], ["C", 0.1642, 0.666, 0.6099], ["C", 0.3294, 0.0001, 0.6098], ["C", 0.1676, 0.1706, 0.6102], ["C", 0.3335, 0.5018, 0.6105], ["C", 0.4997, 0.8365, 0.6102], ["C", 0.5, 0.3342, 0.6131], ["C", 0.666, 0.668, 0.6103], ["C", 0.8347, 0.0032, 0.6098], ["C", 0.664, 0.1671, 0.6105], ["C", 0.8335, 0.5014, 0.6101], ["C", 0.0001, 0.8375, 0.6099], ["C", 0.9983, 0.3333, 0.6114], ["Si", 0.1658, 0.6661, 0.5669], ["Si", 0.3328, 0.0002, 0.567], ["Si", 0.167, 0.1675, 0.5673], ["Si", 0.3335, 0.4998, 0.5674], ["Si", 0.4999, 0.8342, 0.567], ["Si", 0.4999, 0.3333, 0.5683], ["Si", 0.666, 0.6663, 0.567], ["Si", 0.8339, 0.001, 0.5669], ["Si", 0.6659, 0.1666, 0.5675], ["Si", 0.8333, 0.4997, 0.5672], ["Si", 0.0003, 0.8346, 0.5669], ["Si", 0.9995, 0.3332, 0.5676], ["C", 0.1667, 0.5, 0.5528], ["C", 0.3333, 0.8333, 0.5528], ["C", 0.1667, 1.0, 0.5528], ["C", 0.3333, 0.3333, 0.5528], ["C", 0.5, 0.6667, 0.5528], ["C", 0.5, 0.1667, 0.5528], ["C", 0.6667, 0.5, 0.5528], ["C", 0.8333, 0.8333, 0.5528], ["C", 0.6667, 1.0, 0.5528], ["C", 0.8333, 0.3333, 0.5528], ["C", 0.0, 0.6667, 0.5528], ["C", 0.0, 0.1667, 0.5528], ["Si", 0.1667, 0.5, 0.5097], ["Si", 0.3333, 0.8333, 0.5097], ["Si", 0.1667, 1.0, 0.5097], ["Si", 0.3333, 0.3333, 0.5097], ["Si", 0.5, 0.6667, 0.5097], ["Si", 0.5, 0.1667, 0.5097], ["Si", 0.6667, 0.5, 0.5097], ["Si", 0.8333, 0.8333, 0.5097], ["Si", 0.6667, 1.0, 0.5097], ["Si", 0.8333, 0.3333, 0.5097], ["Si", 0.0, 0.6667, 0.5097], ["Si", 0.0, 0.1667, 0.5097], ["C", 0.1667, 0.6667, 0.4953], ["C", 0.3333, 0.0, 0.4953], ["C", 0.1667, 0.1667, 0.4953], ["C", 0.3333, 0.5, 0.4953], ["C", 0.5, 0.8333, 0.4953], ["C", 0.5, 0.3333, 0.4953], ["C", 0.6667, 0.6667, 0.4953], ["C", 0.8333, 0.0, 0.4953], ["C", 0.6667, 0.1667, 0.4953], ["C", 0.8333, 0.5, 0.4953], ["C", 0.0, 0.8333, 0.4953], ["C", 0.0, 0.3333, 0.4953], ["Si", 0.1667, 0.6667, 0.4523], ["Si", 0.3333, 0.0, 0.4523], ["Si", 0.1667, 0.1667, 0.4523], ["Si", 0.3333, 0.5, 0.4523], ["Si", 0.5, 0.8333, 0.4523], ["Si", 0.5, 0.3333, 0.4523], ["Si", 0.6667, 0.6667, 0.4523], ["Si", 0.8333, 0.0, 0.4523], ["Si", 0.6667, 0.1667, 0.4523], ["Si", 0.8333, 0.5, 0.4523], ["Si", 0.0, 0.8333, 0.4523], ["Si", 0.0, 0.3333, 0.4523], ["C", 1.0, 0.5, 0.4381], ["C", 0.1667, 0.8333, 0.4381], ["C", 0.0, 0.0, 0.4381], ["C", 0.1667, 0.3333, 0.4381], ["C", 0.3333, 0.6667, 0.4381], ["C", 0.3333, 0.1667, 0.4381], ["C", 0.5, 0.5, 0.4381], ["C", 0.6667, 0.8333, 0.4381], ["C", 0.5, 1.0, 0.4381], ["C", 0.6667, 0.3333, 0.4381], ["C", 0.8333, 0.6667, 0.4381], ["C", 0.8333, 0.1667, 0.4381], ["Si", 1.0, 0.5, 0.3949], ["Si", 0.1667, 0.8333, 0.3949], ["Si", 0.0, 0.0, 0.3949], ["Si", 0.1667, 0.3333, 0.3949], ["Si", 0.3333, 0.6667, 0.3949], ["Si", 0.3333, 0.1667, 0.3949], ["Si", 0.5, 0.5, 0.3949], ["Si", 0.6667, 0.8333, 0.3949], ["Si", 0.5, 1.0, 0.3949], ["Si", 0.6667, 0.3333, 0.3949], ["Si", 0.8333, 0.6667, 0.3949], ["Si", 0.8333, 0.1667, 0.3949], ["C", 0.1667, 0.6667, 0.3806], ["C", 0.3333, 0.0, 0.3806], ["C", 0.1667, 0.1667, 0.3806], ["C", 0.3333, 0.5, 0.3806], ["C", 0.5, 0.8333, 0.3806], ["C", 0.5, 0.3333, 0.3806], ["C", 0.6667, 0.6667, 0.3806], ["C", 0.8333, 0.0, 0.3806], ["C", 0.6667, 0.1667, 0.3806], ["C", 0.8333, 0.5, 0.3806], ["C", 0.0, 0.8333, 0.3806], ["C", 0.0, 0.3333, 0.3806], ["H", 0.1667, 0.6667, 0.3562], ["H", 0.3333, 0.0, 0.3562], ["H", 0.1667, 0.1667, 0.3562], ["H", 0.3333, 0.5, 0.3562], ["H", 0.5, 0.8333, 0.3562], ["H", 0.5, 0.3333, 0.3562], ["H", 0.6667, 0.6667, 0.3562], ["H", 0.8333, 0.0, 0.3562], ["H", 0.6667, 0.1667, 0.3562], ["H", 0.8333, 0.5, 0.3562], ["H", 0.0, 0.8333, 0.3562], ["H", 0.0, 0.3333, 0.3562], ["Si", 0.9992, 0.4982, 0.9988], ["Si", 0.1659, 0.8345, 0.0009], ["Si", 0.9988, 0.999, 0.9996], ["Si", 0.1687, 0.3346, 0.0], ["Si", 0.3318, 0.6649, 0.0012], ["Si", 0.3303, 0.1662, 0.9977], ["Si", 0.5024, 0.4996, 0.0002], ["Si", 0.6674, 0.8287, 0.002], ["Si", 0.5005, 0.9957, 0.9995], ["Si", 0.6711, 0.3291, 0.9981], ["Si", 0.835, 0.6681, 0.9989], ["Si", 0.8277, 0.1573, 0.0004], ["C", 0.1647, 0.665, 0.0141], ["C", 0.3346, 0.0011, 0.013], ["C", 0.1657, 0.1664, 0.0138], ["C", 0.3342, 0.4994, 0.0147], ["C", 0.4992, 0.8298, 0.0148], ["C", 0.5016, 0.3305, 0.012], ["C", 0.6681, 0.6633, 0.0148], ["C", 0.8335, 0.9969, 0.0151], ["C", 0.6651, 0.1627, 0.0145], ["C", 0.8342, 0.5, 0.0129], ["C", 0.9998, 0.8339, 0.0143], ["C", 0.9978, 0.3303, 0.0128], ["Si", 0.1657, 0.6659, 0.0573], ["Si", 0.3339, 0.0009, 0.0567], ["Si", 0.1664, 0.1664, 0.057], ["Si", 0.3336, 0.4998, 0.0575], ["Si", 0.4997, 0.8327, 0.0575], ["Si", 0.5004, 0.3323, 0.0563], ["Si", 0.6671, 0.6657, 0.0575], ["Si", 0.8337, 0.9997, 0.0576], ["Si", 0.666, 0.1658, 0.0572], ["Si", 0.8335, 0.5001, 0.0566], ["Si", 0.9996, 0.8335, 0.0572], ["Si", 0.9993, 0.3327, 0.0568], ["C", 0.1667, 0.5, 0.0716], ["C", 0.3333, 0.8333, 0.0716], ["C", 0.1667, 1.0, 0.0716], ["C", 0.3333, 0.3333, 0.0716], ["C", 0.5, 0.6667, 0.0716], ["C", 0.5, 0.1667, 0.0716], ["C", 0.6667, 0.5, 0.0716], ["C", 0.8333, 0.8333, 0.0716], ["C", 0.6667, 1.0, 0.0716], ["C", 0.8333, 0.3333, 0.0716], ["C", 0.0, 0.6667, 0.0716], ["C", 0.0, 0.1667, 0.0716], ["Si", 0.1667, 0.5, 0.1147], ["Si", 0.3333, 0.8333, 0.1147], ["Si", 0.1667, 1.0, 0.1147], ["Si", 0.3333, 0.3333, 0.1147], ["Si", 0.5, 0.6667, 0.1147], ["Si", 0.5, 0.1667, 0.1147], ["Si", 0.6667, 0.5, 0.1147], ["Si", 0.8333, 0.8333, 0.1147], ["Si", 0.6667, 1.0, 0.1147], ["Si", 0.8333, 0.3333, 0.1147], ["Si", 0.0, 0.6667, 0.1147], ["Si", 0.0, 0.1667, 0.1147], ["C", 0.1667, 0.6667, 0.1291], ["C", 0.3333, 0.0, 0.1291], ["C", 0.1667, 0.1667, 0.1291], ["C", 0.3333, 0.5, 0.1291], ["C", 0.5, 0.8333, 0.1291], ["C", 0.5, 0.3333, 0.1291], ["C", 0.6667, 0.6667, 0.1291], ["C", 0.8333, 0.0, 0.1291], ["C", 0.6667, 0.1667, 0.1291], ["C", 0.8333, 0.5, 0.1291], ["C", 0.0, 0.8333, 0.1291], ["C", 0.0, 0.3333, 0.1291], ["Si", 0.1667, 0.6667, 0.1721], ["Si", 0.3333, 0.0, 0.1721], ["Si", 0.1667, 0.1667, 0.1721], ["Si", 0.3333, 0.5, 0.1721], ["Si", 0.5, 0.8333, 0.1721], ["Si", 0.5, 0.3333, 0.1721], ["Si", 0.6667, 0.6667, 0.1721], ["Si", 0.8333, 0.0, 0.1721], ["Si", 0.6667, 0.1667, 0.1721], ["Si", 0.8333, 0.5, 0.1721], ["Si", 0.0, 0.8333, 0.1721], ["Si", 0.0, 0.3333, 0.1721], ["C", 1.0, 0.5, 0.1863], ["C", 0.1667, 0.8333, 0.1863], ["C", 0.0, 0.0, 0.1863], ["C", 0.1667, 0.3333, 0.1863], ["C", 0.3333, 0.6667, 0.1863], ["C", 0.3333, 0.1667, 0.1863], ["C", 0.5, 0.5, 0.1863], ["C", 0.6667, 0.8333, 0.1863], ["C", 0.5, 1.0, 0.1863], ["C", 0.6667, 0.3333, 0.1863], ["C", 0.8333, 0.6667, 0.1863], ["C", 0.8333, 0.1667, 0.1863], ["Si", 1.0, 0.5, 0.2295], ["Si", 0.1667, 0.8333, 0.2295], ["Si", 0.0, 0.0, 0.2295], ["Si", 0.1667, 0.3333, 0.2295], ["Si", 0.3333, 0.6667, 0.2295], ["Si", 0.3333, 0.1667, 0.2295], ["Si", 0.5, 0.5, 0.2295], ["Si", 0.6667, 0.8333, 0.2295], ["Si", 0.5, 1.0, 0.2295], ["Si", 0.6667, 0.3333, 0.2295], ["Si", 0.8333, 0.6667, 0.2295], ["Si", 0.8333, 0.1667, 0.2295], ["C", 0.1667, 0.6667, 0.2438], ["C", 0.3333, 0.0, 0.2438], ["C", 0.1667, 0.1667, 0.2438], ["C", 0.3333, 0.5, 0.2438], ["C", 0.5, 0.8333, 0.2438], ["C", 0.5, 0.3333, 0.2438], ["C", 0.6667, 0.6667, 0.2438], ["C", 0.8333, 0.0, 0.2438], ["C", 0.6667, 0.1667, 0.2438], ["C", 0.8333, 0.5, 0.2438], ["C", 0.0, 0.8333, 0.2438], ["C", 0.0, 0.3333, 0.2438], ["H", 0.1667, 0.6667, 0.2682], ["H", 0.3333, 0.0, 0.2682], ["H", 0.1667, 0.1667, 0.2682], ["H", 0.3333, 0.5, 0.2682], ["H", 0.5, 0.8333, 0.2682], ["H", 0.5, 0.3333, 0.2682], ["H", 0.6667, 0.6667, 0.2682], ["H", 0.8333, 0.0, 0.2682], ["H", 0.6667, 0.1667, 0.2682], ["H", 0.8333, 0.5, 0.2682], ["H", 0.0, 0.8333, 0.2682], ["H", 0.0, 0.3333, 0.2682], ["N", 0.5455, 0.7468, 0.796], ["Zr", 0.8096, 0.295, 0.6952], ["N", 0.9835, 0.2376, 0.9056], ["Zr", 0.8987, 0.8135, 0.9253], ["O", 0.2785, 0.3577, 0.7189], ["O", 0.0576, 0.2035, 0.8467], ["O", 0.802, 0.9292, 0.9094], ["Zr", 0.3139, 0.2624, 0.7561], ["N", 0.4731, 0.997, 0.6642], ["O", 0.3283, 0.5506, 0.851], ["N", 0.7163, 0.0993, 0.7207], ["O", 0.9231, 0.4927, 0.724], ["O", 0.3276, 0.67, 0.6606], ["O", 0.2141, 0.5636, 0.9056], ["Zr", 0.3307, 0.5351, 0.6915], ["N", 0.3016, 0.8312, 0.8443], ["O", 0.4348, 0.1741, 0.7722], ["O", 0.1015, 0.9944, 0.9055], ["Zr", 0.2469, 0.9617, 0.879], ["O", 0.3527, 0.8486, 0.7829], ["O", 0.1826, 0.346, 0.9622], ["O", 0.5785, 0.8934, 0.8575], ["O", 0.285, 0.3534, 0.9057], ["Zr", 0.4135, 0.7322, 0.7552], ["O", 0.1109, 0.1691, 0.7715], ["O", 0.3403, 0.3097, 0.8073], ["Zr", 0.6335, 0.2113, 0.8728], ["O", 0.8442, 0.6846, 0.9617], ["O", 0.9937, 0.5018, 0.6632], ["Zr", 0.3812, 0.7394, 0.8756], ["O", 0.8407, 0.6765, 0.6603], ["O", 0.5275, 0.4497, 0.7616], ["O", 0.1647, 0.9862, 0.8387], ["O", 0.3239, 0.8503, 0.9067], ["O", 0.0289, 0.712, 0.9047], ["O", 0.8139, 0.6662, 0.7172], ["O", 0.4262, 0.1413, 0.8843], ["Zr", 0.5107, 0.9387, 0.8175], ["Zr", 0.7217, 0.4901, 0.7492], ["O", 0.3063, 0.1416, 0.663], ["O", 0.5085, 0.9785, 0.9626], ["Zr", 0.7408, 0.7588, 0.8092], ["O", 0.0154, 0.4697, 0.854], ["Zr", 0.848, 0.0669, 0.8733], ["O", 0.7822, 0.1828, 0.8454], ["O", 0.4238, 0.9343, 0.723], ["O", 0.7136, 0.3952, 0.8445], ["Zr", 0.1394, 0.7812, 0.8116], ["Zr", 0.5421, 0.3218, 0.8104], ["O", 0.4995, 0.7259, 0.9132], ["Zr", 0.8692, 0.111, 0.755], ["Zr", 0.2948, 0.9806, 0.6909], ["O", 0.0102, 0.0232, 0.6619], ["Zr", 0.6242, 0.9272, 0.9345], ["O", 0.7829, 0.3849, 0.8995], ["O", 0.7008, 0.3219, 0.9618], ["O", 0.5218, 0.1343, 0.8282], ["O", 0.6427, 0.2998, 0.7241], ["Zr", 0.1043, 0.1694, 0.6962], ["O", 0.999, 0.0033, 0.9616], ["N", 0.9454, 0.2905, 0.7821], ["Zr", 0.9723, 0.8617, 0.7481], ["O", 0.1069, 0.9126, 0.7831], ["O", 0.6747, 0.8265, 0.965], ["O", 0.1764, 0.3431, 0.663], ["O", 0.6546, 0.0449, 0.7797], ["O", 0.9472, 0.6899, 0.8345], ["N", 0.5337, 0.7284, 0.7147], ["O", 0.1042, 0.8191, 0.7181], ["O", 0.6972, 0.339, 0.6632], ["O", 0.0047, 0.4956, 0.9598], ["Zr", 0.8673, 0.5772, 0.8735], ["O", 0.7272, 0.3743, 0.7854], ["O", 0.2346, 0.1004, 0.7208], ["O", 0.6783, 0.8484, 0.6604], ["O", 0.1605, 0.8293, 0.9637], ["O", 0.8159, 0.1566, 0.6624], ["Zr", 0.129, 0.3798, 0.8762], ["O", 0.2835, 0.5246, 0.7745], ["Zr", 0.8455, 0.3032, 0.9346], ["Zr", 0.8882, 0.3784, 0.8169], ["O", 0.1518, 0.8202, 0.6611], ["O", 0.7728, 0.6692, 0.8933], ["O", 0.8209, 0.6861, 0.7747], ["O", 0.0483, 0.5774, 0.7889], ["O", 0.3063, 0.1674, 0.9605], ["Zr", 0.558, 0.1094, 0.7495], ["O", 0.8644, 0.9284, 0.839], ["O", 0.2408, 0.611, 0.7242], ["O", 0.8137, 0.1369, 0.9628], ["O", 0.3168, 0.6564, 0.9633], ["N", 0.5044, 0.5253, 0.6663], ["Zr", 0.1657, 0.6932, 0.9349], ["O", 0.5991, 0.5443, 0.8222], ["O", 0.4981, 0.5083, 0.963], ["O", 0.8704, 0.9455, 0.7812], ["Zr", 0.0749, 0.4627, 0.7543], ["Zr", 0.5885, 0.938, 0.6911], ["Zr", 0.3701, 0.5285, 0.9345], ["O", 0.6913, 0.1066, 0.9048], ["Zr", 0.4045, 0.5299, 0.8116], ["O", 0.9986, 0.281, 0.7196], ["Zr", 0.1571, 0.1723, 0.9336], ["Zr", 0.67, 0.6867, 0.6872], ["O", 0.9365, 0.9994, 0.7224], ["Zr", 0.0611, 0.0662, 0.8147], ["Zr", 0.9813, 0.6561, 0.6903]]}, "definitions": "The barrier for holes is the channel's valence edge less the insulator's, and that for electrons is the insulator's conduction edge less the channel's. By our own rule, the glass's valence edge passes over one filled level for every 20 anions, which in oxides usually puts it 0.2 to 0.7 eV under the highest, and with nitrogen can put it further. Its conduction edge passes over up to as many empty levels that are spread over fewer than ten atoms.", "notes_on_the_results": {"known_limit": "Against 12 measured cases on GaN and SiC, ten of this method's conduction edges were within about 0.8 eV, as often high as low. MgO's was about 3 eV too low, and that of an oxide of Al and Ti 1.5 eV too high. So a change in the barrier for electrons between insulators was no better than predicting none. "}, "run_times": ["r²SCAN and HSE06 on the channel's crystal (8 atoms): 8 s on 16 vCPUs (Intel Xeon).", "melt, quench and vibrations of the glass with PET-MAD, 6 runs (99 atoms): 1,173 to 2,043 s each on 4 vCPUs (AMD EPYC, Intel Xeon).", "r²SCAN relaxation of the glass in the DFT code, 6 runs (99 atoms): 108 to 392 s each on 16 vCPUs (AMD EPYC).", "levels of the glass in the DFT code, once with HSE06 and twice with dielectric-dependent PBE0, 6 runs (99 atoms): 217 to 528 s each on 16 vCPUs (AMD EPYC, Intel Xeon).", "melt and quench of the insulator on the channel with PET-MAD, 10 runs (275 atoms): 702 to 2,005 s each on 16 vCPUs (AMD EPYC, Intel Xeon).", "r²SCAN relaxation of the stack in the DFT code, 10 runs (371 atoms): 228 to 626 s each on 16 vCPUs (AMD EPYC, Intel Xeon)."]}